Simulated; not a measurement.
{"formula": "CsKC2", "space_group": "Pnma", "property": "electric field gradients and quadrupole couplings", "method": {"name": "r²SCAN", "program": "dft", "known_error": "In our tests on 74 crystals, 83 quadrupole couplings of various elements lay typically 10% from the measured ones, and within 25% four times in five, though small ones can be far off."}, "notes": ["The gradients are for atoms at rest. Vzz is the tensor's principal value of largest size. A coupling is the size of eQVzz/h, for the isotope's tabulated quadrupole moment Q (Stone, IAEA, INDC(NDS)-0833, 2021).", "The remaining notes are on the crystal's structure and ground state.", "The gap in r²SCAN is typically 20 to 30% too narrow, by our tests."], "structure": {"cell": {"a": 8.251, "b": 5.966, "c": 8.858}, "sites": [["Cs", "4c", 0.0155, 0.25, 0.183], ["K", "4c", 0.1392, 0.25, 0.5948], ["C", "8d", 0.2203, 0.6445, 0.4027]], "relaxed_in": "r²SCAN", "starting_structure": "a calculated one from the Materials Project"}, "values": {"sites": {"Cs": {"Vzz_1e21_V_per_m2": -3.92, "asymmetry": 0.24, "isotope": "133Cs", "quadrupole_coupling_size_MHz": 0.325, "highest_NQR_line_MHz": 0.069}, "K": {"Vzz_1e21_V_per_m2": -1.22, "asymmetry": 0.54, "Vzz_axis": "at 63° to its shortest bond (to C)", "isotope": "39K", "quadrupole_coupling_size_MHz": 1.77, "highest_NQR_line_MHz": 0.929}, "C": {"Vzz_1e21_V_per_m2": -6.61, "asymmetry": 0.01}}}, "ground_state": {"method": "r²SCAN", "program": "dft", "energy_above_hull_meV_per_atom": 189, "magnetic_order": "none"}, "run_times": {"this_property": ["r²SCAN single point with electric field gradients (16 atoms, 90 k-points): 17 s on 4 vCPUs (AMD EPYC)."]}}